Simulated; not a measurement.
{"formula": "MgMnRh14", "space_group": "P4/mmm", "property": "altermagnetism and spin splitting", "method": {"name": "r²SCAN", "program": "dft", "known_error": "Its classing of a given order agreed with a second analysis for all 137 antiferromagnets in our tests, so it is as sure as the calculated order and structure."}, "notes": ["The remaining notes are on the crystal's structure and ground state.", "r²SCAN can give a metal moments that are too large, or that the real one lacks, and can choose the wrong order."], "values": {"is_altermagnet": false, "largest_spin_moment_within_a_sphere_μB": 3.74}, "structure": {"cell": {"a": 5.377, "c": 7.66}, "sites": [["Mg", "1a", 0, 0, 0], ["Mn", "1c", 0.5, 0.5, 0], ["Rh", "1b", 0, 0, 0.5], ["Rh", "1d", 0.5, 0.5, 0.5], ["Rh", "2e", 0, 0.5, 0.5], ["Rh", "2f", 0, 0.5, 0], ["Rh", "8r", 0.2515, 0.2515, 0.2542]], "relaxed_in": "r²SCAN", "starting_structure": "a calculated one from the Alexandria database"}, "ground_state": {"method": "r²SCAN", "program": "dft", "energy_above_hull_meV_per_atom": 31, "magnetic_order": "antiferromagnetic"}, "notes_on_the_results": {"notes": ["In the calculated order, spins are parallel out to 7.60 Å, and opposed in all of the Mn–Mn pairs at 7.66 Å and in all at 9.36 Å. The real crystal's pattern can be another.", "It isn't an altermagnet, since a translation takes one spin's atoms to the other's, which makes the two spins' bands the same at every k-point. None of the orders that were searched is one."]}}